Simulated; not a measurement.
{"formula": "CrSnF4", "space_group": "C2/c", "property": "dielectric response", "method": {"name": "r²SCAN+U (U = 1 eV on Cr) finite displacements for the vibrations and the Born charges, by forces and Berry phases, and HSE06 perturbation theory for the electronic permittivity, at 0 K, in its magnetic order", "program": "dft", "known_error": "In our tests of this method on magnetic insulators in which HSE06 gave a value, most of them with a U, the electronic permittivity was typically 5% from the measured one (12 crystals, whose mean errors reached 10%), and the static one typically 7% (15, many measured at room temperature, whose mean errors reached 21%)."}, "notes": ["Perturbation theory here doesn't take r²SCAN with spin, so the electronic permittivity is HSE06's, on the same structure.", "The indices and the reflectance, at normal incidence, hold well below the gap and above the vibrations, and the polarisability is by Clausius and Mossotti's relation. A single permittivity is a mean over directions, and the single index and the reflectance follow from the mean electronic permittivity. The principal indices are listed lowest first, and the birefringence is their spread.", "Tensors have x along a and y in the plane of a and b, and a Born tensor is that of the atom at its site's listed position, with a row for each direction of the field. An element's sites are numbered in the structure's order.", "The listed frequencies are harmonic, at Γ and transverse, with each degenerate set given once, and a negative one is imaginary. Stability away from Γ wasn't calculated.", "The values leave out spin–orbit coupling.", "The remaining notes are on the crystal's structure and ground state.", "In our tests on five chlorides and bromides, the gap in r²SCAN with a U was up to 1.5 eV too narrow. We have tested no fluoride, whose gap may be several eV too narrow.", "r²SCAN+U can choose the wrong magnetic order, or give one to a crystal that really has none."], "caution": "Some of these results are doubtful; see the notes after them.", "values": {"static_permittivity": null, "electronic_permittivity": 3.01, "ionic_permittivity": null, "refractive_index": 1.74, "principal_refractive_indices": [1.717, 1.733, 1.756], "birefringence": 0.039, "reflectance_below_the_gap": 0.072, "electronic_polarisability_Å3_per_formula_unit": 8.41, "static_permittivity_tensor": null, "electronic_permittivity_tensor": [[3.01, 0, 0.07], [0, 3.0, 0], [0.07, 0, 3.02]], "born_charges_e": [{"site": "Cr", "mean": 2.32, "tensor": [[2.86, 0, -0.2], [0, 2.23, 0], [-0.21, 0, 1.86]]}, {"site": "Sn", "mean": 3.43, "tensor": [[3.34, 0, 0.49], [0, 3.43, 0], [0.5, 0, 3.52]]}, {"site": "F1", "mean": -1.44, "tensor": [[-1.68, -0.03, 0], [-0.02, -1.5, 0.72], [0.06, 0.73, -1.14]]}, {"site": "F2", "mean": -1.43, "tensor": [[-1.42, -0.07, -0.15], [-0.03, -1.32, -0.43], [-0.21, -0.46, -1.55]]}], "infrared_active_frequencies_cm-1": [-81, -20, 80, 108, 130, 149, 153, 161, 217, 223, 299, 328, 404, 408, 426], "permittivity_that_each_adds": null, "other_optical_frequencies_cm-1": [-28, 70, 79, 83, 111, 117, 149, 154, 176, 181, 197, 216, 252, 262, 329, 397, 420, 428], "highest_polar_longitudinal_frequency_cm-1": 515}, "structure": {"cell": {"a": 7.226, "b": 11.139, "c": 5.524, "beta": 127.89}, "sites": [["Cr", "4e", 0, 0.1029, 0.25], ["Sn", "4e", 0, 0.6322, 0.25], ["F", "8f", 0.157, 0.225, 0.1655], ["F", "8f", 0.2161, 0.0164, 0.7675]], "relaxed_in": "r²SCAN+U (U = 1 eV on Cr)", "starting_structure": "a calculated one from the Alexandria database"}, "ground_state": {"method": "r²SCAN+U", "program": "dft", "energy_above_hull_meV_per_atom": 159, "magnetic_order": "ferromagnetic"}, "notes_on_the_results": {"notes": ["The static permittivity is too unsure to count as a result. A vibration at Γ is imaginary, at 81i cm⁻¹, so in r²SCAN+U the crystal would distort, unless zero-point motion or heat holds it. The ions' response holds only at a minimum. Moving the atoms along the vibration at 81i cm⁻¹ would lower the space group to Cc. From the electrons and the real vibrations alone, the static permittivity would be 5.22 along b, and from 9.54 to 20.5 in the plane of a and c, with a mean of 11.8. That leaves out a polar vibration that came out imaginary or at zero, so a real crystal's value may be far higher for a field along that vibration's dipole.", "The lowest optical vibration's kinetic energy is 72% F and 28% Sn, and the highest one's 94% F.", "By site, the lowest vibration's kinetic energy is 40% F2, 32% F1 and 28% Sn.", "The structure's symmetry forbids piezoelectricity.", "For comparison, the crystal was relaxed again and calculated wholly in PBEsol, with a U of 2.8 eV on Cr. Its volume there is 0.4% smaller. Its gap on the k-mesh is then 2.06 eV. That gives a mean electronic permittivity of 3.40 and no firm static one, with the lowest vibration at 38 cm⁻¹. That relaxation, and any run in PBEsol with phonons or Berry phases, count in this record's times, but not in its values.", "The remaining notes are on the crystal's structure and ground state.", "Another structure of this formula, one from Alexandria in space group C2/c too but with its atoms arranged differently, lies 76 meV per atom below the crystal."]}, "run_times": {"this_property": ["r²SCAN+U finite-difference Γ-point phonons with their ground state (12 atoms, 90 k-points, spin-polarised): 2.2 min on 16 vCPUs (Intel Xeon).", "r²SCAN+U single point with Berry-phase polarisation, 19 runs (12 atoms, 6×6×6 k-mesh, spin-polarised): 14 s to 2.3 min each on 16 vCPUs (Intel Xeon), summing to 12 min.", "HSE06 single point (12 atoms, 36 k-points, spin-polarised): 80 s on 16 vCPUs (Intel Xeon).", "HSE06 DFPT permittivity and Born charges with their ground state (12 atoms, 36 k-points, further k-points of its own for the field's response, spin-polarised): 3.1 min on 32 vCPUs (Intel Xeon).", "PBEsol+U single point, 4 runs (12 atoms, spin-polarised): from 8 s to 11 s (both of those: 48 k-points) on 4 vCPUs, summing to 35 s.", "PBEsol+U search for the lowest filling of the orbitals, 2 runs (12 atoms, 16 k-points, spin-polarised, light settings): 6 s each on 4 vCPUs (Intel Xeon).", "PBEsol+U relaxation (12 atoms, 48 k-points, spin-polarised, 8 steps): 27 s on 4 vCPUs (Intel Xeon).", "PBEsol+U relaxation (12 atoms, 224 k-points, spin-polarised, 2 steps): 16 s on 16 vCPUs (Intel Xeon).", "PBEsol+U single point with band energies, 2 runs (12 atoms, 224 k-points, spin-polarised): 19 s (bands at 96 k-points) and 19 s (bands at 17 k-points) on 16 vCPUs (Intel Xeon).", "PBEsol+U DFPT Γ-point phonons, permittivity and Born charges with their ground state (12 atoms, 90 k-points, further k-points of its own for the field's response, spin-polarised): 73 s on 16 vCPUs (Intel Xeon).", "Together these used 6.6 vCPU-hours."]}}